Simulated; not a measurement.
{"formula": "Ti2MnPdSb2", "space_group": "R3m", "property": "magnetic ground state among collinear orders", "method": {"name": "r²SCAN", "program": "dft", "known_error": "On metals of V to Ni other than oxides and halides in our tests, it told rightly whether a magnet has a net moment or is an antiferromagnet in 82 of 96, made strong magnets' net moments 14% too large on average, and gave moments to 13 of 22 that have no magnetic order. Its competing phases and elements may have used one too. Put on one zero, their energies agreed within 0.13 meV per atom in nine of ten, but about one magnetic run in fifty ended in another state."}, "notes": ["The moments are spins alone, and a site's is that within a sphere whose radius is about 0.4 of its atom's shortest bond.", "A label such as Ti1 counts that element's sites, in the structure's order.", "The values with spin–orbit coupling rest on a further run, with no atom moved and the spins started along c. All the others leave it out.", "Plain r²SCAN's moments in the antiferromagnetic metals that we tested were about right where the measured ones are large, but 1 to 2 μB too high where those are about 2 μB or less. Plain r²SCAN also gives moments, small or large, to many metals that have no magnetic order."], "caution": "Some of these results are doubtful; see the notes after them.", "values": {"magnetic_order": "antiferromagnetic", "kind_of_order_is_decided_in_this_method": true, "net_moment_μB_per_formula_unit": 0.0, "site_moments_μB": {"Ti1": [0.56, -0.56], "Ti2": [0.99, -0.99], "Mn": [2.56, -2.56]}, "with_spin_orbit": {"sizes_of_spin_moments_μB": {"Ti": {"from": 0.56, "to": 0.99}, "Mn": 2.56}}, "without_it_on_the_same_k_points": {"sizes_of_spin_moments_μB": {"Ti": {"from": 0.56, "to": 0.99}, "Mn": 2.56}}, "list_of_orders": [{"order": "the ground state's order (spins opposed in all of the Mn–Ti2 pairs at 2.65 Å, all at 6.68 Å and none at 6.71 Å)", "energy_meV_per_magnetic_atom": -7.1}, {"order": "spins opposed in all of the Mn–Ti2 pairs at 2.65 Å, all at 6.68 Å and all at 6.71 Å", "energy_meV_per_magnetic_atom": 0}, {"order": "spins opposed in 2/3 of the Mn–Ti2 pairs at 2.65 Å, 2/3 at 6.68 Å and 1/3 at 6.71 Å (0.5 μB on Ti)", "energy_meV_per_magnetic_atom": 134}, {"order": "spins opposed in 2/3 of the Mn–Ti2 pairs at 2.65 Å, 2/3 at 6.68 Å and 2/3 at 6.71 Å (0.5 μB on Ti)", "energy_meV_per_magnetic_atom": 172}]}, "structure": {"cell": {"a": 4.338, "c": 21.234}, "sites": [["Ti", "3a", 0, 0, 0], ["Ti", "3a", 0, 0, 0.4941], ["Mn", "3a", 0, 0, 0.1204], ["Pd", "3a", 0, 0, 0.6239], ["Sb", "3a", 0, 0, 0.2428], ["Sb", "3a", 0, 0, 0.7504]], "relaxed_in": "r²SCAN", "starting_structure": "a calculated one, made by putting other elements into a structure from the Materials Project or the Crystallography Open Database and relaxing it with the learned potential PET-OMat"}, "ground_state": {"method": "r²SCAN", "program": "dft", "energy_above_hull_meV_per_atom": 30}, "notes_on_the_results": {"notes": ["By their coarse meshes of k-points, the list's energies can be several meV off.", "Spins are parallel out to 4.34 Å, and opposed in half of the Mn–Mn pairs at 7.51 Å and in half at 8.67 Å. The spins form alternating (001) layers, 7.1 Å apart.", "This is the lowest state found from 14 collinear starts. The list's distances and energies, per Mn, are from rougher runs with fewer k-points, on the structure relaxed from parallel spins. With the full k-points, and relaxed only where that promised a gain, this state lies 6.3 meV per Mn below the state that parallel spins led to. Relaxing this order promised next to no gain, so its structure is the one to which the parallel start relaxed. Some spins of a parallel start turned over by themselves, so there is no relaxed parallel state to compare with. The list leaves out the state without moments, which lies at +594."]}}